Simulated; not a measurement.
{"property": "core-level binding energies and their shifts (XPS)", "surface": "β-Si₃N₄(0001) with 6.0 NH₂ and 6.0 NH per nm²", "species": "What this step leaves on the surface.", "step": "Later ligand exchange, on β-Si₃N₄(0001) with 6.0 NH₂ and 6.0 NH per nm²: first Hf(NMe₂)₄ binds at N–H and loses NMe₂ as HNMe₂; and in this step the grafted group loses NMe₂ as HNMe₂ to another N–H", "equation": "N–H* + N–Hf(NMe₂)₃* → (N)₂Hf(NMe₂)₂* + HNMe₂", "notation": "A star marks what is bound to the surface. The atoms before a grafted atom count the surface's hydrogens that its ligands have taken, and it may be bonded to more. NMe₂ is dimethylamido.", "molecules": ["Hf(NMe₂)₄, tetrakis(dimethylamido)hafnium (TDMAH)", "HNMe₂, dimethylamine"], "structure_from": "r²SCAN+rVV10 in our DFT code relaxed it, after a search with a learned potential. In that functional the step's energy is +0.40 eV, where a negative one is downhill. That doesn't show that the step occurs, and the product may have lower forms.", "series": ["Core levels after a step on several surfaces: first Hf(NMe₂)₄ binds at X–H and loses NMe₂ as HNMe₂; and in this step the grafted group loses NMe₂ as HNMe₂ to another X–H, changing the surface", "Core levels after a step on β-Si₃N₄(0001) with 6.0 NH₂ and 6.0 NH per nm²: first M(NMe₂)₄ binds at N–H and loses NMe₂ as HNMe₂; and in this step the grafted group loses NMe₂ as HNMe₂ to another N–H, changing the central atom M", "Core levels after a step on β-Si₃N₄(0001) with 6.0 NH₂ and 6.0 NH per nm²: first HfL₄ binds at N–H and loses L as HL; and in this step the grafted group loses L as HL to another N–H, changing the ligand L", "Core levels after a step on β-Si₃N₄(0001) with 6.0 NH₂ and 6.0 NH per nm²: Hf(NMe₂)₄ loses one NMe₂ after another, the first as it arrives from the gas, changing the number of ligands already lost"], "slab": "The slab was cut from the bulk crystal, with five atomic planes. Its lowest layers are held at the bulk's places, and their cut bonds are capped with H. Its top was annealed with the learned potential PET-MAD-S 1.6, and r²SCAN+rVV10 then chose among several forms. Here its cell has 45 Si, 71 N, 55 H, Hf and 4 C in all, on 1.50 nm², which makes 0.67 of the added species per nm². The crystal's own narrow channels run straight through the slab, to its held back.", "definition": "A binding energy is the energy that takes one electron out of that atom's core shell, with the other electrons relaxed and the nuclei held, as in the main line of an X-ray photoelectron spectrum (XPS). It counts from the clean face's vacuum level, with the substrate's own lines held where they are on the clean face, as spectra are aligned in practice. A measured spectrum counts from the sample's Fermi level, and so lies several eV lower, so it's the distances between the lines here, the substrate's included, that compare with one. A shift is this line less the other, so that a positive one is a higher binding energy. Its initial-state part is the change in the depth of the shell's Kohn–Sham level without a hole, and its final-state part is the rest, which is negative where the hole is better screened. Satellites, multiplets and vibrations are left out.", "method": "Plane-wave PAW DFT in VASP 6.6.1, in r²SCAN, HSE06 and PBEsol, all on that one structure, with a cutoff of 450 eV, real-space projectors, Gaussian smearing of 0.05 eV, the Γ point, and the Coulomb kernel cut off across the vacuum. The PAW files are Si_GW, N_GW, H, Hf_sv_GW and C. Each energy is the difference of two self-consistent total energies, with and without the hole (ΔSCF). The hole is spherical and has no spin, and the rest of the core is frozen. The runs have no spin. The electron leaves the slab. Our own classical correction turns the thin slab, with a hole in every cell, into a thick solid with one hole. It treats the hole as a charge in a layered dielectric (after Komsa and Pasquarello, Phys. Rev. Lett. 110, 095505, 2013), whose permittivity is the slab's own answer to a field in r²SCAN. With a hole the bands' fillings are held, with few or no empty bands, so VASP's warnings of too few bands and of their order are expected. The energy is minimised until a step gains under 3 meV, or for at most 16 steps (twice, if those still gain over 30), in PBEsol from the ground state's orbitals, and then in each other functional from the last one's. That aims at the state which grows out of the ground state, though where the hole pulls an empty level down, electrons can drift into it. Charges are Bader's, from critic2, and count the hole's own. They're only a rough guide to a shift, since a hole makes its atom's basin swell, and the border between two atoms of one element moves easily. So a species' gain of Bader electrons overstates what the hole draws from the slab, most of all where its atom is bonded to the surface. A bond here is a distance within about 0.4 Å of the sum of two covalent radii.", "scale": "The calculation gives only differences, so each functional is made to match one measured line of each element, which no shift depends on: Hf 4f7/2 at 14.2 eV from the Fermi level in hafnium (as given by the X-Ray Data Booklet), with HSE06 made to match r²SCAN on HfCl4 gas instead; N 1s at 405.52 eV in NH3 gas (as given by Jana and Herbert, 2023); C 1s at 290.84 eV in CH4 gas (as given by Wang and Chong, 2025); Si 2p3/2 at 107.1 eV in SiH4 gas (our estimate from the 107.3 eV that Ozaki et al., 2016 give for Si 2p, which we take for the doublet's centre). ", "known_errors": "Our lab check was on OH, water and small molecules on oxides, half of them on TiO₂. r²SCAN missed 14 measured shifts between two lines of one element in one sample by 0.30 eV on average, or 11% of their mean size (HSE06 by 0.31 eV and PBEsol by 0.29 eV), and by 1.1 at most, and had the right sign in 14 of the 14 of 0.2 eV or more. It missed 4 distances between lines of unlike elements by 0.34 eV on average, or 0.16% (HSE06 by 0.26 eV and PBEsol by 0.53 eV), and by 0.5 at most. That met our own marks. It had no case like this one, with such a species on this sort of substrate, so these values' errors may be larger. A transition metal's own line in a compound is less sure: r²SCAN missed 6 measured shifts of Ti, Cr, Fe and Co between gases by 0.45 eV on average, or 18% (HSE06 by 0.30 eV). The scale of Hf is set in a metallic crystal, and carries over to other materials less well. On such scales r²SCAN's binding energies of gases were off from measurements by -0.1 to +0.1 eV for Sn, -1.2 to -0.3 eV for Ti, -1.1 to -0.3 eV for Cr, +0.3 to +0.4 eV for Fe and +0.2 to +0.9 eV for Co (at most 0.3%), and no other element was tested. A distance between such a line and another element's has that error too, and shifts between like compounds should be surer. On the molecules by which we chose the PAW files, r²SCAN's shifts differed on average from those of all-electron PySCF, whose whole core relaxes, by 0.04 eV for Hf (2%; 3 molecules; 0.25 eV in the final-state part alone), 0.04 eV for N (1%; 8 molecules; 0.02 eV in the final-state part alone), 0.05 eV for C (1%; 10 molecules; 0.03 eV in the final-state part alone) and 0.18 eV for Si (7%; 6 molecules; 0.11 eV in the final-state part alone). In tests on a few insulators and semiconductors, a line moved by 0.03 eV on average and 0.16 at most with the holes twice as far apart, at the same coverage (21 holes, in PBEsol); by 0.03 eV on average and 0.10 at most with a thicker slab (9 holes, in PBEsol); by 0.01 eV on average and 0.08 at most with a finer k-mesh (15 holes, in PBEsol); by 0.03 eV on average and 0.13 at most with a cutoff of 600 eV and exact projectors (9 holes, in r²SCAN). Between our thin slabs of one compound, the distance of the substrate's own lines from each other varies by up to about 0.4 eV (0.7 in SrTiO₃). No shift of a surface species from a free molecule was checked against measurements, and such a one also has the error of the face's vacuum level. The lines are for this coverage, and include the field of the species in the other cells. In three PBEsol tests outside metals, a quarter of the coverage moved a line by 0.14 to 0.37 eV, or 14 to 27% of the species' change to the vacuum level. A line also depends on its structure: bonds 0.02 Å shorter moved one molecule's Hf 4f by 0.22 eV.", "substrate": {"about": "Its own lines are of a hole on one atom near the clean slab's middle, which is only 4 Å under its outermost atoms, moved by their initial-state shifts to the mean of that element's atoms there.", "binding_energy_eV": {"Si 2p3/2": {"r²SCAN": 104.67, "HSE06": 104.68, "PBEsol": 104.55}, "N 1s": {"r²SCAN": 400.42, "HSE06": 400.44, "PBEsol": 400.55}}, "standard_deviation_of_those_atoms'_levels_in_r²SCAN_eV": {"Si": 0.05, "N": 0.1}, "electronic_permittivity_in_the_slab's_middle_in_r²SCAN": 4.1, "change_of_the_vacuum_level_from_the_clean_face's_in_r²SCAN_eV": 0.28}, "lines": [{"line": "Hf 4f7/2", "atom": "Hf1", "which_is": "Hf in C4H12HfN2, bonded to 2 N, and to 3 N of the surface", "atoms_like_it_with_itself": 1, "bond_lengths_ang": {"N": [2.04, 2.05], "surface N": [2.1, 2.11, 2.49]}, "height_over_the_clean_face's_outermost_heavy_atom_ang": 1.1, "binding_energy_eV": {"r²SCAN": 19.26, "HSE06": 19.22, "PBEsol": 18.96}, "shifts": [{"from": "free Hf(NMe2)4's Hf bonded to 4 N", "eV": {"r²SCAN": -0.93, "HSE06": -0.97, "PBEsol": -0.96}, "initial-state_part_in_r²SCAN_eV": -0.06, "final-state_part_in_r²SCAN_eV": -0.87}], "in_r²SCAN": {"bader_charge_without_and_with_the_hole_e": [2.36, 2.37], "species'_gain_of_bader_electrons_with_the_hole": 0.51, "correction_for_the_hole's_images_already_included_eV": 2.31}}, {"line": "N 1s", "atom": "N2", "which_is": "N in C4H12HfN2, bonded to 2 C and Hf", "atoms_like_it_with_itself": 2, "bond_lengths_ang": {"C": [1.44, 1.45], "Hf": [2.04]}, "height_over_the_clean_face's_outermost_heavy_atom_ang": 2.3, "binding_energy_eV": {"r²SCAN": 401.63, "HSE06": 401.65, "PBEsol": 401.8}, "shifts": [{"from": "the substrate's own line", "eV": {"r²SCAN": 1.21, "HSE06": 1.21, "PBEsol": 1.25}, "initial-state_part_in_r²SCAN_eV": 0.84, "final-state_part_in_r²SCAN_eV": 0.37}, {"from": "free Hf(NMe2)4's N bonded to 2 C and Hf", "eV": {"r²SCAN": -1.33, "HSE06": -1.36, "PBEsol": -1.33}, "initial-state_part_in_r²SCAN_eV": -0.5, "final-state_part_in_r²SCAN_eV": -0.83}], "in_r²SCAN": {"bader_charge_without_and_with_the_hole_e": [-1.31, -1.2], "species'_gain_of_bader_electrons_with_the_hole": 0.19, "range_of_the_like_atoms'_initial-state_shifts_from_this_one_eV": [0.0, 0.18], "correction_for_the_hole's_images_already_included_eV": 2.45}}, {"line": "C 1s", "atom": "C3", "which_is": "C in C4H12HfN2, bonded to 3 H and N", "atoms_like_it_with_itself": 4, "bond_lengths_ang": {"H": [1.1, 1.1, 1.1], "N": [1.45]}, "height_over_the_clean_face's_outermost_heavy_atom_ang": 3.4, "binding_energy_eV": {"r²SCAN": 289.77, "HSE06": 289.77, "PBEsol": 289.73}, "shifts": [{"from": "free Hf(NMe2)4's C bonded to 3 H and N (the mean of 8 such atoms, at 290.92 eV in r²SCAN, which lie from 290.85 to 290.98)", "eV": {"r²SCAN": -1.15, "HSE06": -1.17, "PBEsol": -1.16}, "initial-state_part_in_r²SCAN_eV": -0.36, "final-state_part_in_r²SCAN_eV": -0.79}], "in_r²SCAN": {"bader_charge_without_and_with_the_hole_e": [0.39, -0.76], "species'_gain_of_bader_electrons_with_the_hole": 0.15, "range_of_the_like_atoms'_initial-state_shifts_from_this_one_eV": [-0.25, 0.04], "correction_for_the_hole's_images_already_included_eV": 2.56}}, {"line": "N 1s", "atom": "N4", "which_is": "surface N bonded to H and Si, and to Hf of the species", "atoms_like_it_with_itself": 2, "bond_lengths_ang": {"H": [1.01], "Si": [1.71], "species Hf": [2.1]}, "height_over_the_clean_face's_outermost_heavy_atom_ang": 0.1, "binding_energy_eV": {"r²SCAN": 400.61, "HSE06": 400.64, "PBEsol": 400.73}, "shifts": [{"from": "the substrate's own line", "eV": {"r²SCAN": 0.19, "HSE06": 0.2, "PBEsol": 0.18}, "initial-state_part_in_r²SCAN_eV": 0.08, "final-state_part_in_r²SCAN_eV": 0.11}], "in_r²SCAN": {"bader_charge_without_and_with_the_hole_e": [-1.79, -1.47], "correction_for_the_hole's_images_already_included_eV": 2.19}}, {"line": "N 1s", "atom": "N5", "which_is": "surface N bonded to 3 Si, and to Hf of the species", "atoms_like_it_with_itself": 1, "bond_lengths_ang": {"Si": [1.75, 1.76, 1.77], "species Hf": [2.49]}, "height_over_the_clean_face's_outermost_heavy_atom_ang": -1.2, "binding_energy_eV": {"r²SCAN": 400.72, "HSE06": 400.78, "PBEsol": 400.87}, "shifts": [{"from": "the substrate's own line", "eV": {"r²SCAN": 0.3, "HSE06": 0.35, "PBEsol": 0.32}, "initial-state_part_in_r²SCAN_eV": 0.29, "final-state_part_in_r²SCAN_eV": 0.01}], "in_r²SCAN": {"bader_charge_without_and_with_the_hole_e": [-2.29, -1.72], "correction_for_the_hole's_images_already_included_eV": 2.08}}], "agreement_of_the_functionals": {"shifts_whose_sign_they_agree_on": 6, "shifts_whose_sign_they_disagree_on": 0, "their_mean_span": "0.03 eV, or 4% of the shifts' mean size"}, "clean_face's_top_atoms'_binding_energies_in_r²SCAN_eV": ["N bonded to 2 H and Si, 0.0 Å deep: 402.16", "N bonded to H and 2 Si, 1.5 Å deep: 400.95", "N bonded to 3 Si, 1.2 Å deep: 400.59", "N bonded to 3 Si, 2.9 Å deep: 400.64"], "structure": {"about": "In Å, with z along the outward normal. The atoms with lines are numbered, and the rest of the species and the slab's nearest atoms follow.", "cell_ang": [[13.158, 0.0, 0.0], [-6.579, 11.395, 0.0], [0.0, 0.0, 23.0]], "atoms": ["Hf1 0.00 0.00 0.00", "N2 -1.59 -0.48 1.19", "C3 -1.30 -1.39 2.28", "N4 -0.99 1.57 -0.98", "N5 0.81 0.35 -2.33", "C -2.95 -0.01 1.25", "H -1.46 -0.93 3.26", "H -1.92 -2.30 2.23", "H -0.25 -1.72 2.25", "H -3.67 -0.85 1.25", "H -3.18 0.61 0.38", "H -3.14 0.57 2.16", "C 1.42 1.73 2.10", "N 1.48 0.50 1.33", "C 2.59 -0.34 1.72", "H 0.55 2.32 1.80", "H 1.34 1.53 3.18", "H 2.31 2.35 1.94", "H 2.60 -1.26 1.13", "H 3.56 0.16 1.58", "H 2.53 -0.62 2.79", "H -1.68 2.23 -0.65", "Si -0.25 1.74 -2.51", "Si 2.53 0.58 -2.53", "Si 0.15 -1.28 -2.56", "H 2.57 1.23 -0.28", "N 0.52 -1.80 -0.97", "H -4.15 -2.58 -0.31", "H -1.96 -0.51 -1.93", "H -2.65 -2.18 -0.89", "N 3.17 -1.00 -2.62", "N 3.00 1.50 -1.16", "N -1.54 -1.06 -2.67", "N 0.79 3.09 -2.62", "N -3.62 -2.32 -1.13", "H -3.74 2.18 -1.89", "H 2.80 -1.62 -1.91", "H 1.53 3.06 -1.93", "H 0.24 -2.74 -0.70", "N -1.16 1.76 -3.99", "N 0.59 -2.08 -4.02", "N 3.03 1.35 -4.00", "H 4.71 -1.38 -0.97", "N 0.82 0.35 -5.42", "H 3.98 1.73 -1.08"]}, "run_times": ["the ground state of a slab in VASP, in PBEsol and then r²SCAN and then HSE06, with its answer to a field (176 atoms): 1,774 s on 16 vCPUs (AMD EPYC).", "a core hole of a slab in VASP, in PBEsol and then r²SCAN and then HSE06, 5 runs (176 atoms): 1,055 to 1,638 s each on 16 vCPUs (AMD EPYC, Intel Xeon)."]}